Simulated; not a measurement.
{"formula": "Cs4USe4", "space_group": "I-42m", "property": "refractive index and optical absorption", "method": {"name": "r²SCAN+rVV10 by independent particles, moved to HSE06's gap, without excitons, local fields, phonons or spin–orbit coupling", "program": "dft", "known_error": "We have no test on magnets, and in our tests on 54 other crystals with direct gaps over 1.2 eV, it missed the refractive index measured below the gap by 3% on average."}, "notes": ["Spin–orbit coupling, which is left out, splits a partly filled f shell, and may change the gap and this spectrum markedly.", "The onsets share the error of HSE06's gap. We have no test on such magnets, and in our tests on four magnetic dioxides of actinides HSE06 missed the measured gap by 0.3 eV on average.", "Coordinates of k are in the reciprocal axes of the conventional cell.", "The remaining notes are on the crystal's structure and ground state.", "A partly filled 5f shell has several states in r²SCAN, and a calculation can end in one that is up to 0.1 eV per atom above the lowest, with another gap and another ranking of the magnetic orders.", "The ground state's moments on uranium are the spins alone, without the orbital moments that spin–orbit coupling brings. The real moments on uranium, and their order, may be quite different, or they may vanish.", "r²SCAN puts the filled 5f levels of uranium too high and the empty ones too low, so the real gap may be much wider than r²SCAN's.", "With spin–orbit coupling a gap in r²SCAN+rVV10 is usually too narrow, so it needn't be nearer the real one than the gap without.", "r²SCAN+rVV10 can choose the wrong magnetic order, or give one to a crystal that really has none."], "caution": "Some of these results are doubtful; see the notes after them.", "values": {"refractive_index_at_long_wavelengths": 1.88, "electronic_permittivity": 3.52, "refractive_index_at_589_nm": 1.93, "refractive_index_at_589_nm_by_polarisation": {"across c": 1.93, "along c": 1.94}, "birefringence_at_long_wavelengths": 0.016, "birefringence_at_589_nm": 0.018, "abbe_number": 21, "onset_of_direct_absorption_at_1_per_μm_eV": 3.28, "onset_above_band_gap_eV": 0.37, "onset_of_direct_absorption_at_10_per_μm_eV": 4.09, "direct_absorption_at_589_nm_per_μm": 0, "efficiency_of_an_ideal_solar_cell_0.5_μm_thick_by_direct_absorption_percent": 1.6}, "structure": {"cell": {"a": 7.346, "c": 14.594}, "sites": [["Cs", "8i", 0.1949, 0.1949, 0.3563], ["U", "2a", 0, 0, 0], ["Se", "8i", 0.2077, 0.2077, 0.1098]], "relaxed_in": "r²SCAN+rVV10", "starting_structure": "a calculated one from the Alexandria database"}, "ground_state": {"method": "r²SCAN+rVV10", "program": "dft", "energy_above_hull_meV_per_atom": 72, "magnetic_order": "ferromagnetic", "kind_of_order_is_decided_in_this_method": false}, "notes_on_the_results": {"notes": ["Every transition is moved up by 1.98 eV, which makes the least direct gap 2.96 eV, as in HSE06. The band gap in HSE06 is 2.91 eV, and without phonons nothing is absorbed between the two.", "The transition across r²SCAN+rVV10's least direct gap, at the zone-boundary point k = (0.5, 0, 0.5), is forbidden or nearly so: its Kane energy 2|p|²/m is under 0.01 eV. No transition at that point up to 3.0 eV higher has a mean Kane energy of 1 eV.", "Direct absorption that is under 1 per μm, but can still matter in a thick piece, begins at the least direct gap of 2.96 eV.", "Some polarisation reaches 1 per μm at 2.96 eV, and each has done so by 3.26 eV. But they don't all reach it at once until 3.83 eV. By axis, it is first reached at 2.98 eV across c and 3.25 eV along c.", "Up to 10 eV, the mean ε₂, smoothed by 0.1 eV, has peaks of 1.0 at 4.2 eV, 2.7 at 5.1 eV and 5.5 at 7.6 eV.", "Sunlight (AM1.5G) offers 2.4 mA/cm² above the band gap of 2.91 eV, of which a film 500 nm thick on a mirror, with no reflection at its front, absorbs 0.7 by direct transitions. With only the radiative loss of a perfect absorber with that gap, a film's efficiency would be 1.6%. That is as uncertain as the absorption near the edge.", "The shift exceeds the gap that it corrects, so the strength of the absorption near the edge is uncertain. Where that absorption is strong, the index is uncertain too, even at long wavelengths. In a magnet one shift for all transitions is crude, and those within an ion's own shell, which colour many such crystals, are missing. Its magnetic order, with its orbitals, has less symmetry than the given structure, and so adds to any difference between polarisations. Domains, or warmth, would average that part out. With uranium, spin–orbit coupling could lower the edge by anything from almost nothing to about 1.2 eV, and no value from this spectrum is corrected for that. If p, d or f levels of uranium form a band edge, spin–orbit coupling mixes them, which can brighten a weak or forbidden transition, though not one that parity forbids, and can shrink the spread between polarisations. r²SCAN+rVV10 misplaces the f levels of uranium, so the transitions from or to them are unreliable.", "The order of its spins splits polarisations that the given structure makes alike, so the spread of the onsets is unsure, and the birefringence may owe something to that order.", "The remaining notes are on the crystal's structure and ground state.", "The magnetic order is undecided, since the lowest states are too close to rank with confidence."]}, "run_times": {"this_property": ["HSE06 single point with band energies, 2 runs (9 atoms, 16 k-points, bands at 2 k-points, spin-polarised): 5.8 to 14 min each on 16 vCPUs (Intel Xeon).", "PBEsol+U single point, 2 runs (9 atoms, 9 k-points, spin-polarised): 25 to 29 s each on 4 vCPUs (Intel Xeon).", "PBEsol+U search for the lowest filling of the orbitals (9 atoms, 9 k-points, spin-polarised, light settings): 1.9 min on 4 vCPUs (Intel Xeon).", "r²SCAN+rVV10 single point with independent-particle optics, 2 runs (9 atoms, 5×5×5 k-mesh, spin-polarised): 54 s (1 k-point for the optics, 29 empty bands) and 6.0 min (77 empty bands, k·p interpolation between the k-points) on 16 vCPUs.", "Together these used 7.2 vCPU-hours."]}}